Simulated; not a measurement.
{"formula": "BiGaS3", "space_group": "Ama2", "property": "large polarons", "method": {"name": "r²SCAN+rVV10, by Fröhlich's model and Feynman's solution of it, from the band masses, the Born charges and the vibrations at Γ, with the response to a field in r²SCAN", "program": "dft", "known_error": "In our tests on six simple semiconductors and halides, the electrons' coupling lay within 20% of the value that follows from measurements in five (listed by Devreese, arXiv:cond-mat/0004497) and was half of it in CuCl (whose measured phonon we took from memory), and holes, edges of d or f bands and compounds of Pb, Bi or Po weren't tested."}, "notes": ["Spin–orbit coupling is left out. Where an edge is made of the levels of Bi, other than s levels, it can change that carrier's mass severalfold, and the other values change with the mass.", "Masses are in electron masses, at the polar phonons' energy from each band edge, and α is the Fröhlich coupling. The model leaves out short-range forces, which can trap a carrier whatever its α.", "Here k is in the reciprocal vectors of the cell that is given.", "The remaining notes are on the crystal's structure and ground state.", "Without spin–orbit coupling, the gap in r²SCAN+rVV10 of a compound of Pb, Bi or Po can be far wider than the real one, as it is in PbTe and Bi₂Te₃.", "With spin–orbit coupling a gap in r²SCAN+rVV10 is usually too narrow, so it needn't be nearer the real one than the gap without."], "caution": "Some of these results are doubtful; see the notes after them.", "values": {"electron_frohlich_coupling": 0.987, "electron_polaron_binding_meV": 30, "electron_polaron_mass_m_e": 0.39, "hole_frohlich_coupling": 1.86, "hole_polaron_binding_meV": 57, "hole_polaron_mass_m_e": 1.7, "mean_longitudinal_polar_phonon_meV": 30}, "structure": {"cell": {"a": 3.872, "b": 21.377, "c": 6.173}, "sites": [["Bi", "4b", 0.25, 0.1625, 0], ["Ga", "4b", 0.25, 0.3874, 0.0495], ["S", "4b", 0.25, 0.0693, 0.7074], ["S", "4b", 0.25, 0.2904, 0.2044], ["S", "4b", 0.25, 0.4103, 0.6973]], "relaxed_in": "r²SCAN+rVV10", "starting_structure": "a calculated one from the Alexandria database"}, "ground_state": {"method": "r²SCAN+rVV10", "program": "dft", "energy_above_hull_meV_per_atom": 43, "magnetic_order": "none"}, "notes_on_the_results": {"notes": ["ε∞ is 6.84 and ε₀ is 15.7, and 1/ε∞ − 1/ε₀, as a mean over directions, is 0.0778. The longitudinal polar modes that screen most lie between 19 and 48 meV.", "Electrons, at the zone-boundary point k = (0, 1, 0): the conductivity mass is 0.32, and α uses ⟨√m⟩² = 0.34. Summed over the polar modes, α is 0.99, and with a mean phonon of 30 meV the length √(ħ/2mω) is 19.3 Å. The polaron is bound by 30.1 meV, and its mass is 0.39. By direction and band, the masses run from about 0.24 to 0.74 or more, so one mass stands for them only roughly.", "Holes, at a point near k = (0.17, 0, 0): the conductivity mass is 1.1, and α uses ⟨√m⟩² = 1.2. Summed over the polar modes, α is 1.86, and with a mean phonon of 30 meV the length √(ħ/2mω) is 10.1 Å. The polaron is bound by 57.2 meV, and its mass is 1.7. With the band's anisotropy, the coupling is taken to add to the polaron's mass as α = 2.21 would in a round band. By direction and band, the masses run from about 0.57 to 2.5 or more, so one mass stands for them only roughly. Another valley at the zone-boundary point k = (0, 1, 0), 0.07 eV further from the gap, is left out.", "The lowest vibration at Γ, at 17 cm⁻¹, is too near zero to tell whether the crystal would distort.", "In this method a strain lowers the structure's energy, so it is mechanically unstable, and these values are for it undistorted.", "The remaining notes are on the crystal's structure and ground state.", "Learned potentials relaxed some other structures of this formula and put them higher, and DFT didn't calculate them, so one may still be lower."]}, "run_times": {"this_property": ["r²SCAN+rVV10 finite-difference Γ-point phonons with their ground state (10 atoms, 60 k-points): 64 s on 16 vCPUs (AMD EPYC).", "r²SCAN DFPT permittivity and Born charges with their ground state (10 atoms, 60 k-points, further k-points of its own for the field's response): 22 s on 16 vCPUs (AMD EPYC).", "r²SCAN+rVV10 single point with band energies, 2 runs (10 atoms, 40 k-points): 7 s (bands at 56 k-points) and 10 s (bands at 99 k-points) on 16 vCPUs (AMD EPYC).", "r²SCAN+rVV10 single point with band energies, 4 runs (10 atoms, 40 k-points): from 9 s (bands at 1 k-point) to 10 s (bands at 8 k-points) on 4 vCPUs (AMD EPYC), summing to 37 s.", "Together these used 30 vCPU-minutes."]}}